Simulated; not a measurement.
{"formula": "K2LiCu2Cl6", "space_group": "C2/m", "property": "magnetic ground state among collinear orders", "method": {"name": "r²SCAN+rVV10", "program": "dft", "known_error": "On oxides and halides that come out as metals without a U in our tests, it told rightly whether a magnet has a net moment or is an antiferromagnet in 25 of 44, and gave moments to 32 of 38 that have no magnetic order. Its competing phases and elements may have used any of our builds. Put on one zero, their energies agreed within 0.13 meV per atom in nine of ten, but about one magnetic run in fifty ended in another state."}, "notes": ["The moments are spins alone, and a site's is that within a sphere whose radius is about 0.4 of its atom's shortest bond.", "A label such as Cl2 counts that element's sites, in the structure's order.", "r²SCAN binds monovalent Cu in halides too weakly against divalent Cu and the metal, by 0.3 to 0.5 eV for each Cu atom in our tests against measurement. So it makes the real CuCl, CuBr and CuI unstable, and halides with less Cu too stable.", "Without a U, r²SCAN+rVV10 can turn an insulating oxide or halide with moments into a metal.", "r²SCAN+rVV10 can give a metal moments that are too large, or that the real one lacks, and can choose the wrong order."], "caution": "Some of these results are doubtful; see the notes after them.", "values": {"magnetic_order": "ferromagnetic", "kind_of_order_is_decided_in_this_method": false, "net_moment_μB_per_formula_unit": 1.0, "magnetisation_T": 0.044, "site_moments_μB": {"Cu": 0.33, "Cl2": 0.05}, "spin_polarisation_at_fermi_level_percent": -100, "whole_band_gap_of_the_insulating_spin_eV": 4.11, "list_of_orders": [{"order": "spins opposed in all of the Cu–Cu pairs at 2.84 Å, all at 4.82 Å and none at 5.57 Å", "energy_meV_per_magnetic_atom": -0.9}, {"order": "spins opposed in all of the Cu–Cu pairs at 2.84 Å, none at 4.82 Å and all at 5.57 Å", "energy_meV_per_magnetic_atom": -0.7}, {"order": "spins opposed in none of the Cu–Cu pairs at 2.84 Å, all at 4.82 Å and none at 5.57 Å", "energy_meV_per_magnetic_atom": -0.2}, {"order": "spins opposed in all of the Cu–Cu pairs at 2.84 Å, all at 4.82 Å and all at 5.57 Å", "energy_meV_per_magnetic_atom": -0.1}, {"order": "parallel spins", "energy_meV_per_magnetic_atom": 0}]}, "structure": {"cell": {"a": 12.433, "b": 6.838, "c": 7.152, "beta": 119.34}, "sites": [["K", "4i", 0.2257, 0, 0.6987], ["Li", "2a", 0, 0, 0], ["Cu", "4i", 0.4391, 0, 0.2719], ["Cl", "4i", 0.2408, 0, 0.146], ["Cl", "8j", 0.0516, 0.2453, 0.2946]], "relaxed_in": "r²SCAN+rVV10", "starting_structure": "a calculated one from the Alexandria database"}, "ground_state": {"method": "r²SCAN+rVV10", "program": "dft", "energy_above_hull_meV_per_atom": 57}, "notes_on_the_results": {"notes": ["By their coarse meshes of k-points, the list's energies can be several meV off.", "The polarisation is averaged over about 0.1 eV, and is negative since it favours the minority spin.", "The magnetic order is undecided, since the lowest states are too close to rank with confidence. One of them has opposed spins and no net moment, and the values are for another.", "This is the lowest state found from 14 collinear starts. The list's distances and energies, per Cu, are from rougher runs with fewer k-points, on the structure relaxed from parallel spins. With the full k-points, and relaxed only where that promised a gain, the best other state lies 0.9 meV per Cu higher. The list leaves out further states, from −0.1 up.", "The ground state's Fermi level lies about 0.2 eV above a gap of about 0.4 eV, with 1 electron between them for every 11 atoms, and about 0.3 eV below a gap of about 3.2 eV, with 1 hole between them for every 11 atoms. It is a half-metal, with its gap in the majority spin."]}}